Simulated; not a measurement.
{"formula": "K3NaSn3Se8", "space_group": "P4/nbm", "property": "an insulator's quasiparticle gap, as photoemission measures it", "method": {"name": "G₀W₀, starting from the crystal as relaxed in r²SCAN+rVV10", "program": "dft", "settings": {"start": "HSE06"}, "as_run": ["G₀W₀ from HSE06, by the DFT code, on the structure that r²SCAN+rVV10 relaxed in the DFT code, with the screening's full dependence on frequency and without spin–orbit coupling or phonons."], "by_quantity": ["band gap, least direct gap: G₀W₀ from HSE06"], "in_general": "One step of many-body perturbation theory corrects a starting functional's band edges for screened exchange and correlation. Excitons, phonons and spin–orbit coupling, which usually lower absorption edges, are left out. Started from r²SCAN it averaged 0.1 eV above 24 simple solids' measured gaps, and started from HSE06 0.3, scattering by 0.2. From r²SCAN, shallow filled d levels left gaps too narrow, by 1.4 eV in CuCl and 0.5 in ZnO, probably partly because our basis is incomplete. The DFT code calculates the quasiparticle levels. Our own scripts extrapolate them in plane waves and k-points, interpolate the corrections onto the crystal's denser bands, and for heavy atoms may estimate spin–orbit coupling from its effect in r²SCAN."}, "notes": ["G₀W₀ from HSE06, by the DFT code, on the structure that r²SCAN+rVV10 relaxed in the DFT code, with the screening's full dependence on frequency and without spin–orbit coupling or phonons."], "caution": "Some of these results are doubtful; see the notes after them.", "values": {"band_gap_by_G₀W₀_from_HSE06_in_eV": 3.14, "least_direct_gap_by_G₀W₀_from_HSE06_in_eV": 3.15, "excess_of_the_least_direct_gap_over_the_band_gap_by_G₀W₀_from_HSE06_in_eV": 0}, "structure": {"origin_choice": 2, "cell": {"a": 8.1, "c": 13.712}, "sites": [["K", "2a", 0.25, 0.25, 0], ["K", "4g", 0.25, 0.25, 0.2743], ["Na", "2c", 0.75, 0.25, 0], ["Sn", "2d", 0.75, 0.25, 0.5], ["Sn", "4h", 0.75, 0.25, 0.2445], ["Se", "8m", 0.0671, 0.9329, 0.145], ["Se", "8m", 0.0837, 0.9163, 0.6232]], "relaxed_in": "r²SCAN+rVV10", "starting_structure": "a measured one from the Crystallography Open Database"}, "notes_on_the_results": {"notes": ["Band gap by G₀W₀: 3.14 eV, direct, at Γ. Other k-points, in another valley or along a flat band, lie so near an edge in energy that whether the gap is direct is too close to tell. Taken at face value, the valence band is about as high at a point near k = (0.2, 0.2, 0.33) as at Γ. Here k is in the reciprocal axes of the conventional cell.", "In HSE06, G₀W₀'s two edge states lie 2.40 eV apart. With bare exact exchange in place of HSE06's exchange and correlation they would lie 8.1 eV apart, so screening takes back 5.0 eV. The quasiparticles' weights Z are 0.77 at the top and 0.81 at the bottom.", "Convergence: 8 k-points, with the screening and the empty bands cut off at 100 eV, give an unconverged 3.13 eV. Extrapolating the mesh, from 4 and 8 points, changes that by 0.00 eV. Extrapolating the basis, by runs with harder PAW files and cutoffs of up to 260 eV on a coarser mesh, from r²SCAN, and by a remainder that is fitted to higher cutoffs in small cells, changes it by +0.01 eV. An edge lies between the mesh's points, where the correction is interpolated. The numerical error is about ±0.05 eV, mostly from the basis.", "Spin–orbit coupling narrows r²SCAN's gap by 0.08 eV."], "on_the_method": {"caveats": ["An edge lies between the mesh's points, where the correction is interpolated. The numerical error is about ±0.05 eV, mostly from the basis."], "uncertainty_of_the_calculation": {"band gap": "0.05 eV"}}}, "run_times": {"this_calculation": ["G₀W₀@HSE06 quasiparticle energies with their ground state (30 atoms, 4 k-points, 2,249 bands, 100 eV screening cutoff): 2.1 min on 16 vCPUs (AMD EPYC).", "G₀W₀@HSE06 quasiparticle energies with their ground state (30 atoms, 8 k-points, 2,249 bands, 100 eV screening cutoff): 2.3 min on 60 vCPUs (AMD EPYC).", "G₀W₀@r²SCAN quasiparticle energies with their ground state (30 atoms, 1 k-point, 2,249 bands, 100 eV screening cutoff): 92 s on 4 vCPUs (Intel Xeon).", "G₀W₀@r²SCAN quasiparticle energies with their ground state (30 atoms, 1 k-point, 2,428 bands, 105 eV screening cutoff): 50 s on 16 vCPUs (Intel Xeon).", "G₀W₀@r²SCAN quasiparticle energies with their ground state, 2 runs (30 atoms, 1 k-point): 1.9 min (4,559 bands, 165 eV screening cutoff) and 5.0 min (8,794 bands, 260 eV screening cutoff) on 60 vCPUs.", "r²SCAN+rVV10 single point with band energies (30 atoms, 18 k-points, bands at 1 k-point): 26 s on 4 vCPUs (Intel Xeon).", "r²SCAN single point (30 atoms, 18 k-points): 52 s on 4 vCPUs (Intel Xeon).", "r²SCAN single point (30 atoms, 75 k-points): 21 s on 16 vCPUs (Intel Xeon).", "r²SCAN single point with band energies, 2 runs (30 atoms, 18 k-points): 60 s (bands at 28 k-points) and 67 s (bands at 46 k-points) on 16 vCPUs (Intel Xeon).", "r²SCAN+SOC single point with band energies (30 atoms, 18 k-points, with a search for the band edges over many further k-points): 67 s on 16 vCPUs (Intel Xeon).", "Together these used 11 vCPU-hours."]}}